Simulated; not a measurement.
{"material": "amorphous Nb₂O₅", "defect": "W in place of Nb", "method": "These results are calculated by density functional theory, in the hybrid HSE06 unless a key names another functional. The film is modelled by 6 periodic cells, with no surface, which were chosen from 8 for a low energy and a wide gap. First the learned potential PET-MAD-S 1.6 quenched them from the melt at about 60 K/ps, with springs to keep hot anions from pairing. r²SCAN then aged each by keeping whichever of over 100 local disturbances lowered it, and r²SCAN+rVV10 relaxed it to zero stress. Plain r²SCAN then relaxed its atoms once more. Each site is a random Nb atom of a cell. The film only relaxes about the defect, and isn't melted or annealed with it, so an impurity that was there during growth may be bonded otherwise. Our plane-wave PAW DFT code relaxed each charge at fixed volume and spin, first in r²SCAN (500 eV) from distorted starts and from the neighbouring charges' structures, and then in HSE06 (450 eV) from the best of those, at Γ. Spin–orbit coupling and zero-point motion are left out. Charged cells have Kumagai and Oba's correction, and vertical levels that of Gake et al., both in our own code, with the film's dielectric constants from perturbation theory in r²SCAN, at Γ in one to three of its cells. A carrier that is trapped away from the defect gets a point charge of its own, even in a neutral cell. Where such a neutral has one pair and no spin, the defect's point charge is shifted by the dipole of the ions' moves. With a distant carrier the correction is rough, and can be off by more than the error stated below.", "known_error": "In our tests, mostly on vacancies, H and main-group guests in oxides and nitrides, a site's thermodynamic level in HSE06 moved by 0.05 eV in VASP at the same structures (root mean square), by 0.2 in a cell four times as large, and by 0.2 with 60% more starts, which moved a mean of six sites by 0.1. Most hardly moved, and a few by 1 eV or more. Those starts moved HSE06's vertical levels by 0.4 eV, and formation energies in both HSE06 and r²SCAN by 0.2, apart from two sites in Si₃N₄. Where we compared them, HSE06's gaps of such cells lay from about 1.5 eV under measured ones (SiO₂ and AlN) to about 1 over (Nb₂O₅), so whether a level near an edge is in a real film's gap isn't settled.", "check_against_measurements": "In HSE06, eleven vertical levels in amorphous oxides were 0.9 eV from measured absorption, photoemission and detrapping energies (root mean square), which misses our bar of 0.6, though an absorption also has the attraction that these leave out. The error in a change was 1.2 eV, against 2.1 for predicting none. HSE06's thermodynamic levels in two silicate glasses failed against redox potentials in melts: under 80% of pairs were in order, and changes were worse than predicting none. A melt compensates each charge and these cells don't, and the errors follow the defect's charge, by about 1 eV for each unit.", "warnings": ["Some of these results are doubtful; see the notes after them."], "definitions": "A level is the Fermi level at which two relaxed charges are equal in energy, whatever barrier lies between them. A vertical level keeps the atoms of its first charge, and has no attraction between electron and hole. Each method's edges are its own highest filled and lowest empty levels of the same cell with nothing added. They can be tail states, and they and the film's own traps can lie on the miscoordinated atoms that a fast quench leaves. U is the level at which a charge gains an electron less that at which it loses one. It is given only at sites where every carrier is on or beside the defect, and the spin on the W changes in both steps with no bond between anions made or broken, so its mean needn't be the difference of the mean levels. A carrier counts as spread if under about half of it lies in a sphere of 15 atoms' volume. So small a cell can't hold a shallow, hydrogen-like state. A state with no unpaired electron is spin-restricted. Each method has its own state of each charge, which is the lowest that it found before any correction, except that one with a spread carrier has to be 0.7 eV lower to count, and one with a carrier trapped elsewhere 0.5 eV. Charges that weren't tried can be lower, as the film itself can trap further carriers. A bond is any contact within 0.45 Å of the covalent radii's sum that no third atom bridges at over 80°. But two cations, or two anions, that have two N or O neighbours in common count as bonded only if they share a filled orbital near the gap. Formation energies have the Fermi level at the method's own valence edge, and exchange atoms with bcc W and bcc Nb. They leave out what the glass itself gained, where undoing the defect shows a gain. If the W held all the change, its formal valence would be the charge plus 5.", "charges_tried": ["+1", "0", "−1", "−2"], "sites": 6, "levels": [{"charges": "+1/0", "above_valence_edge_in_hse06_ev": {"mean": 3.88, "standard_deviation": 0.14, "sites": 6}, "below_conduction_edge_in_hse06_ev": {"mean": 0.43, "standard_deviation": 0.19, "sites": 6}, "above_valence_edge_by_site_in_hse06_ev": [3.98, 3.79, 3.68, 3.88, 4.06, 3.91], "above_valence_edge_where_all_carriers_are_on_or_beside_the_defect_in_hse06_ev": {"mean": 3.9, "standard_deviation": 0.14, "sites": 5}, "above_valence_edge_in_r2scan_ev": {"mean": 3.05, "standard_deviation": 0.07, "sites": 6}, "notes_on_hse06": ["At 1 of the 6 sites a carrier lies mainly on the film's atoms beyond the defect's first neighbours at charge 0, in a trap that the film has anyway or that the defect made."]}, {"charges": "0/−1", "above_valence_edge_in_hse06_ev": {"mean": 4.02, "standard_deviation": 0.26, "sites": 6}, "below_conduction_edge_in_hse06_ev": {"mean": 0.3, "standard_deviation": 0.24, "sites": 6}, "above_valence_edge_by_site_in_hse06_ev": [3.94, 4.16, 4.36, 4.12, 3.62, 3.9], "above_valence_edge_where_all_carriers_are_on_or_beside_the_defect_in_hse06_ev": {"mean": 4.24, "standard_deviation": 0.17, "sites": 2}, "above_valence_edge_in_r2scan_ev": {"mean": 3.13, "standard_deviation": 0.21, "sites": 4}, "notes_on_hse06": ["At 3 of the 6 sites a carrier lies mainly on the film's atoms beyond the defect's first neighbours at charge −1, in a trap that the film has anyway or that the defect made.", "At 1 of the 6 sites neither charge is the lowest anywhere in the gap.", "At 1 of the 6 sites a carrier lies mainly on the film's atoms beyond the defect's first neighbours at charge 0, in a trap that the film has anyway or that the defect made."]}, {"charges": "−1/−2", "above_valence_edge_in_hse06_ev": {"mean": 3.92, "standard_deviation": 0.15, "sites": 6}, "below_conduction_edge_in_hse06_ev": {"mean": 0.4, "standard_deviation": 0.1, "sites": 6}, "above_valence_edge_by_site_in_hse06_ev": [3.79, 3.72, 4.07, 3.91, 3.91, 4.1], "above_valence_edge_where_all_carriers_are_on_or_beside_the_defect_in_hse06_ev": {"mean": 4.07, "sites": 1}, "above_valence_edge_in_r2scan_ev": null, "notes_on_hse06": ["At 3 of the 6 sites a carrier lies mainly on the film's atoms beyond the defect's first neighbours at charge −1 and −2, in a trap that the film has anyway or that the defect made.", "At 2 of the 6 sites a carrier lies mainly on the film's atoms beyond the defect's first neighbours at charge −2, in a trap that the film has anyway or that the defect made."]}, {"charges": "+1/−1", "above_valence_edge_in_hse06_ev": {"mean": 3.95, "standard_deviation": 0.07, "sites": 6}, "below_conduction_edge_in_hse06_ev": {"mean": 0.36, "standard_deviation": 0.09, "sites": 6}, "above_valence_edge_by_site_in_hse06_ev": [3.96, 3.97, 4.02, 4.0, 3.84, 3.91], "above_valence_edge_where_all_carriers_are_on_or_beside_the_defect_in_hse06_ev": {"mean": 4.0, "standard_deviation": 0.02, "sites": 3}, "above_valence_edge_in_r2scan_ev": {"mean": 3.08, "standard_deviation": 0.07, "sites": 4}, "notes_on_hse06": ["At 3 of the 6 sites a carrier lies mainly on the film's atoms beyond the defect's first neighbours at charge −1, in a trap that the film has anyway or that the defect made."]}, {"charges": "0/−2", "above_valence_edge_in_hse06_ev": {"mean": 3.97, "standard_deviation": 0.15, "sites": 6}, "below_conduction_edge_in_hse06_ev": {"mean": 0.35, "standard_deviation": 0.12, "sites": 6}, "above_valence_edge_by_site_in_hse06_ev": [3.86, 3.94, 4.21, 4.02, 3.77, 4.0], "above_valence_edge_where_all_carriers_are_on_or_beside_the_defect_in_hse06_ev": {"mean": 4.21, "sites": 1}, "above_valence_edge_in_r2scan_ev": null, "notes_on_hse06": ["At 4 of the 6 sites a carrier lies mainly on the film's atoms beyond the defect's first neighbours at charge −2, in a trap that the film has anyway or that the defect made.", "At 1 of the 6 sites a carrier lies mainly on the film's atoms beyond the defect's first neighbours at charge 0 and −2, in a trap that the film has anyway or that the defect made."]}, {"charges": "+1/−2", "above_valence_edge_in_hse06_ev": {"mean": 3.94, "standard_deviation": 0.06, "sites": 6}, "below_conduction_edge_in_hse06_ev": {"mean": 0.37, "standard_deviation": 0.06, "sites": 6}, "above_valence_edge_by_site_in_hse06_ev": [3.9, 3.89, 4.04, 3.97, 3.87, 3.97], "above_valence_edge_where_all_carriers_are_on_or_beside_the_defect_in_hse06_ev": {"mean": 4.04, "sites": 1}, "above_valence_edge_in_r2scan_ev": null, "notes_on_hse06": ["At 5 of the 6 sites a carrier lies mainly on the film's atoms beyond the defect's first neighbours at charge −2, in a trap that the film has anyway or that the defect made."]}], "vertical_levels": [{"from_charge": "0", "to_charge": "+1", "above_valence_edge_in_hse06_ev": {"mean": 2.92, "standard_deviation": 0.3, "sites": 4}, "below_conduction_edge_in_hse06_ev": {"mean": 1.41, "standard_deviation": 0.35, "sites": 4}, "above_valence_edge_by_site_in_hse06_ev": [3.02, null, 2.66, null, 3.3, 2.69], "notes_on_hse06": ["At 2 of the 6 sites there is no value, as a carrier lay away from the defect, the orbital nearest the gap wasn't the defect's, the changed state wasn't found on it, or a calculation failed. Any mean leaves such sites out."]}, {"from_charge": "−1", "to_charge": "0", "above_valence_edge_in_hse06_ev": {"mean": 3.81, "standard_deviation": 0.18, "sites": 2}, "below_conduction_edge_in_hse06_ev": {"mean": 0.53, "standard_deviation": 0.03, "sites": 2}, "above_valence_edge_by_site_in_hse06_ev": [null, 3.69, 3.94, null, null, null], "notes_on_hse06": ["At 4 of the 6 sites there is no value, as a carrier lay away from the defect, the orbital nearest the gap wasn't the defect's, the changed state wasn't found on it, or a calculation failed. Any mean leaves such sites out."]}, {"from_charge": "−2", "to_charge": "−1", "above_valence_edge_in_hse06_ev": {"mean": 3.25, "sites": 1}, "below_conduction_edge_in_hse06_ev": {"mean": 1.19, "sites": 1}, "above_valence_edge_by_site_in_hse06_ev": [null, null, 3.25, null, null, null], "notes_on_hse06": ["At 5 of the 6 sites there is no value, as a carrier lay away from the defect, the orbital nearest the gap wasn't the defect's, the changed state wasn't found on it, or a calculation failed. Any mean leaves such sites out."]}], "u_by_charge_in_hse06_ev": {"0": {"mean": 0.47, "standard_deviation": 0.31, "sites": 2}, "−1": {"mean": -0.3, "sites": 1}}, "states_in_hse06": [{"charge": "+1", "sites_where_it_is_the_lowest_of_the_charges_tried_somewhere_in_the_gap": 6, "sites_by_unpaired_electrons": {"0": 6}, "bonds_of_the_added_W": {"O": {"mean_number": 5.5, "mean_length_angstrom": 1.9}}, "formation_energy_in_r2scan_ev": {"mean": -0.37, "standard_deviation": 0.11, "sites": 6}}, {"charge": "0", "sites_by_where_its_carriers_lie": {"on or beside the defect": 5, "some trapped elsewhere in the film": 1}, "sites_where_it_is_the_lowest_of_the_charges_tried_somewhere_in_the_gap": 3, "sites_by_unpaired_electrons": {"1": 6}, "sites_by_element_with_most_spin": {"W": 5, "Nb": 1}, "the_guests_spin_and_bonds_are_of": "the 5 of these sites with no carrier elsewhere", "spin_on_the_added_W_where_the_state_has_unpaired_electrons": {"mean": 0.53, "standard_deviation": 0.12, "sites": 5}, "bonds_of_the_added_W": {"O": {"mean_number": 5.6, "mean_length_angstrom": 1.94}}, "formation_energy_in_r2scan_ev": {"mean": 2.68, "standard_deviation": 0.11, "sites": 6}}, {"charge": "−1", "sites_by_where_its_carriers_lie": {"some trapped elsewhere in the film": 3, "on or beside the defect": 3}, "sites_where_it_is_the_lowest_of_the_charges_tried_somewhere_in_the_gap": 2, "sites_by_unpaired_electrons": {"0": 4, "2": 2}, "sites_by_element_with_most_spin": {"Nb": 2}, "the_guests_spin_and_bonds_are_of": "the 3 of these sites with no carrier elsewhere", "bonds_of_the_added_W": {"O": {"mean_number": 5.7, "mean_length_angstrom": 1.95}}, "formation_energy_in_r2scan_ev": {"mean": 5.76, "standard_deviation": 0.26, "sites": 4}}, {"charge": "−2", "sites_by_where_its_carriers_lie": {"some trapped elsewhere in the film": 5, "on or beside the defect": 1}, "sites_where_it_is_the_lowest_of_the_charges_tried_somewhere_in_the_gap": 6, "sites_by_unpaired_electrons": {"1": 4, "3": 2}, "sites_by_element_with_most_spin": {"Nb": 3, "W": 3}, "the_guests_spin_and_bonds_are_of": "the 1 of these sites with no carrier elsewhere", "spin_on_the_added_W_where_the_state_has_unpaired_electrons": {"mean": 0.67, "sites": 1}, "bonds_of_the_added_W": {"O": {"mean_number": 6.0, "mean_length_angstrom": 2.03}}, "formation_energy_in_r2scan_ev": null}], "film": {"cells": 6, "atoms_in_a_cell": {"Nb": 30, "O": 75}, "atoms_of_all_its_cells_by_number_of_bonds_in_r2scan": {"Nb": {"4": 2, "5": 55, "6": 112, "7": 11}, "O": {"1": 3, "2": 316, "3": 127, "4": 4}}, "density_in_r2scan_rvv10_g_per_cm3": 4.32, "static_dielectric_constant_in_r2scan": 28.46, "electronic_dielectric_constant_in_r2scan": 4.97, "gap_in_hse06_ev": 4.31, "gap_in_r2scan_ev": 3.21, "cells_found_to_trap_one_hole_stably_with_nothing_added_in_hse06": "6 of 6", "level_of_that_hole_above_valence_edge_in_hse06_ev": {"mean": 1.13, "standard_deviation": 0.15, "sites": 6}, "cells_found_to_trap_one_electron_stably_with_nothing_added_in_hse06": "6 of 6", "level_of_that_electron_above_valence_edge_in_hse06_ev": {"mean": 3.94, "standard_deviation": 0.12, "sites": 6}}, "notes_on_the_results": {"warnings": ["A later check found that this learned potential's quench tends to leave Nb₂O₅ too open. We haven't tested how that affects the defects."]}, "run_times": ["a batch of r²SCAN relaxations in our DFT code, 88 runs (105 atoms): 14 to 713 s each on 16 vCPUs (AMD EPYC, Intel Xeon).", "a batch of HSE06 relaxations in our DFT code, 49 runs (105 atoms): 50 to 1,532 s each on 16 vCPUs (AMD EPYC).", "a batch of HSE06 single points in our DFT code, 6 runs (105 atoms): 37 to 211 s each on 16 vCPUs (AMD EPYC).", "a further HSE06 relaxation in our DFT code, 2 runs (105 atoms): 255 to 486 s each on 16 vCPUs (Intel Xeon).", "a further r²SCAN relaxation in our DFT code (105 atoms): 48 s on 16 vCPUs (Intel Xeon)."]}